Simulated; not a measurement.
{"stack_from_the_bottom_up": "Ir2Si-terminated IrSi(101) | 7 atomic planes of Ta-terminated rock-salt TaN(111) | Ir2Si-terminated IrSi(101)", "subject": "The electrical resistance and the adhesion of a thin crystalline layer between two conductors, as at the floor of a via in a chip's wiring.", "series": ["Conductors on both sides of 7 atomic planes of Ta-terminated rock-salt TaN(111) (what changes is the conductor, and with it the match of the lattices)", "Liners between two crystals of Ir2Si-terminated IrSi(101) (what changes is the liner, which is one sheet, a film of about 1 nm, or a few such films)"], "method": {"structure": "Plane-wave PAW r²SCAN in our DFT code, at 0 K, with a smooth cutoff centred on 570 eV and no spin–orbit coupling. The slab has 276 atoms and 106 Å², with vacuum beyond it and a dipole correction. Its crystals share one plane lattice, at which each bulk was relaxed along the normal. Each lead's outer planes keep that bulk's spacing, and the upper ones move as one block. The rest was relaxed with 8 k-points in the plane and 0.2 eV of Gaussian smearing, without spin.", "search": "The learned potentials PET-MAD-XS and PET-MAD proposed forms, in 1,035 relaxations and short anneals. Those varied each crystal's translation and twin, and the number of each lead's atoms at its face (by whole formula units), which come from or go to its bulk. The first, independent searches ended 0.01 and 0.02 J/m² over PET-MAD's lowest, and others went on from their forms, so a lower one may well exist. r²SCAN relaxed 3 forms, and the lowest that kept both leads' crystals whole is given. The faces, their terminations and orientation, and the repeat were chosen, and not searched. The interfaces were kept sharp, so mixing and reaction weren't tried. A separate search, which let N move, follows the structure.", "resistance": "Landauer transmission at zero bias between two semi-infinite perfect crystals, from plane-wave PAW DFT in our DFT code, in r²SCAN, PBEsol and LAK (the meta-GGA of Lebeda, Aschebrock and Kümmel), all on one structure. The junction's potential comes from a slab of 420 atoms, with about 15 Å or more of each crystal, k-points that span 38 Å or more, a Gaussian smearing of 0.1 eV and no search for lower electronic states. Each crystal's potential comes from a bulk run of its own. The plane waves fade out smoothly around 570 eV in r²SCAN, 480 eV in PBEsol and 570 eV in LAK. The conductance per area, G, is averaged over the electrons' energies at 300 K, with the atoms at rest, and is summed over 664 inequivalent k-points in r²SCAN, which the program refined. With G₁ and G₂ the perfect crystals' ballistic conductances, the specific resistance is 1/G − (1/G₁ + 1/G₂)/2, a formula that takes the arriving electrons' directions to be randomised. 1 fΩ m² is 10⁻¹⁵ Ω m².", "adhesion": "The work of adhesion parts two materials. A bare lead is left with a perfect, pure face, for which any atoms come from or go to its bulk, and a film stays on its other side. The stack has the same layers from both ends, so only its upper side was parted. Each half keeps the stack's plane lattice, and was shaken and relaxed by r²SCAN, with no search for reconstructions. The energies are single points with 20 k-points and 0.15 eV of smearing, extrapolated to none, each with a search for lower electronic states, which tries other magnetic orders in r²SCAN only. PBEsol and RPBE use r²SCAN's structures, scaled evenly to their own mean volume of the two leads."}, "checks_and_errors": {"resistance": "This method missed its lab check. On sharp joins of 27 pairs of elemental metals, the main method differed from the resistances measured in cold, mostly sputtered multilayers by a factor of 1.8 on average, with 16 too high, and several off by over threefold. A magnet counted by a quarter of the sum of its two spins' resistances. Without the 4 pairs that mix most in those samples the mean factor was 1.6. Where two pairs' measurements differ by over 75%, it ordered them rightly 83% of the time. Through a layer of h-BN it was many orders of magnitude under the one measurement, whose transferred sheet may not have been in clean contact. We found no usable measurement for a conducting liner, a residue or a compound's join. As a second code, SIESTA with TBtrans repeated 88 of our smaller junctions in PBEsol, on the same structures and by the same formula. Of those, 53 had a liner or residue, and 81 were drawn at random. It gave no result on 2 more. It hadn't finished 2 more. Our DFT code's whole resistance differed from SIESTA's by a median 1.9%, and by at most 17%.", "adhesion": "Works of adhesion missed our lab check, on 12 similar pairs, nearly all with Cu. Clean cells at 0 K differed from the measurements, most of which were made hot, by 99% of their size on average (10 too high).", "our_tests_of_these_stacks": "In 12 stacks, longer leads with refined k-points moved the resistance by under 4%, but by 9% through graphene. In eight, denser k-points moved the work by under 1%. Relaxing 4 Å more of each lead moved the work by up to 3%, and the resistance by up to 4% in six joins and by 5, 9 and 21% through three crystalline films. In 11 such stacks drawn at random, a search of twice the effort from another seed found a form over 0.01 J/m² lower once, by 0.08 J/m². The match matters more: Mo(001) | TiN(001) | Mo(001) had about three times the resistance and twice the adhesion with Mo[100] along TiN[110], atom for atom, as with their cube axes aligned, at 8:9 cells. ", "limits": "The film has no vacancies or grain boundaries, and its atoms are at rest, so it lacks a real film's own resistivity, and its resistance needn't rise with its thickness. A real liner is often amorphous, off its formula or oxidised. A small repeat has no widely spaced misfit dislocations, and fixes the crystals' orientation and strain. The given work keeps TaN's Ta face ideal, both in the stack and bare, though the bare face is only a local minimum. "}, "layers_in_r²SCAN": {"lower IrSi": {"crystal": "MnP type", "axes_of_its_indices_A": [5.5, 3.3, 6.3], "surface_cells": 4, "principal_strains_in_the_plane_percent": [-1.2, -1.5], "strain_along_the_normal_percent": 1.2}, "TaN": {"crystal": "rock salt", "surface_cells": 12, "principal_strains_in_the_plane_percent": [3.1, 2.4], "height_from_its_lowest_atom_to_its_highest_A": 7.95, "mean_and_largest_distance_of_an_atom_from_its_crystal's_site_A": [0.46, 0.81], "least_angle_between_its_closest_rows_of_metal_or_Si_atoms_and_those_of_the_crystal_below_deg": 13}, "upper IrSi": {"crystal": "MnP type", "axes_of_its_indices_A": [5.5, 3.3, 6.3], "surface_cells": 4, "principal_strains_in_the_plane_percent": [-1.2, -1.5], "strain_along_the_normal_percent": 1.2, "least_angle_between_its_closest_rows_of_metal_or_Si_atoms_and_those_of_the_crystal_below_deg": 13, "orientation": "the lower lead's"}, "atoms_added_to_the_lower_and_the_upper_lead's_perfect_face": [0, 0]}, "resistance": {"by_method": {"r²SCAN": {"specific_resistance_fOhm_m2": 8.98, "conductance_per_fOhm_m2": 0.07422, "perfect_crystal's_ballistic_conductance_per_fOhm_m2": 0.223, "percent_of_channels_reflected": 66.6, "program's_estimate_of_the_k_sum's_error_in_the_conductance_percent": 1.0}, "PBEsol": {"specific_resistance_fOhm_m2": 7.68, "conductance_per_fOhm_m2": 0.08292, "perfect_crystal's_ballistic_conductance_per_fOhm_m2": 0.228, "percent_of_channels_reflected": 63.7, "program's_estimate_of_the_k_sum's_error_in_the_conductance_percent": 1.0}, "LAK": {"specific_resistance_fOhm_m2": 10.4, "conductance_per_fOhm_m2": 0.06651, "perfect_crystal's_ballistic_conductance_per_fOhm_m2": 0.217, "percent_of_channels_reflected": 69.4, "change_in_the_resistance_on_every_other_k_point_percent": 2.8}, "PBEsol+SOC": {"no_result": "It ran out of memory."}}, "range_across_methods_as_percent_of_their_mean": 30.5, "what_it_adds_to_a_via_of_10_by_10_nm_in_r²SCAN_ohm": 89.8}, "adhesion": {"TaN | upper IrSi": {"work_of_adhesion_J_m2": {"r²SCAN": 5.27, "PBEsol": 5.47, "RPBE": 4.57}, "work_functions_of_the_parted_faces_in_r²SCAN_eV": {"lower half": 4.82, "upper half": 4.63}}}, "with_copper_for_comparison": {"Cu(111) | 7 atomic planes of Ta-terminated rock-salt TaN(111) | Cu(111)": {"specific_resistance_fOhm_m2": {"r²SCAN": 2.15, "PBEsol": 2.08, "LAK": 2.22}, "least_work_of_adhesion_J_m2": {"r²SCAN": 4.02, "PBEsol": 4.27, "RPBE": 3.26}, "notes": ["These values are for the TaN's ideal Ta face. The lowest form that we found with N moved out from beneath such a face (2 N at the lower face and 2 N at the upper face, where each plane has 9 sites) is 0.63 J/m² lower in r²SCAN (8% of the two interfaces' summed works). Its resistance in fΩ m² is 3.26 in r²SCAN, 3.02 in PBEsol and 3.39 in LAK. Parting that form where it has such N takes 3.08 and 3.06 J/m² in r²SCAN, counted to bare TaN that keeps the moved N, and not to the ideal bare face, which mostly lies higher. That form also has the other twin and another number of atoms at a conductor's face."]}}, "bonds_and_charges_in_r²SCAN": {"lower IrSi | TaN": {"spacing_of_the_two_first_layers_A": 2.03, "their_ranges_of_heights_A": [0.38, 0.54], "pairs_of_the_two_materials": {"Si-N": {"shortest_A": 3.46}, "Si-Ta": {"shortest_A": 2.71, "within_3.07_A": {"per_nm2": 17.0, "mean_A": 2.9}}, "Ir-N": {"shortest_A": 3.33}, "Ir-Ta": {"shortest_A": 2.6, "within_3.43_A": {"per_nm2": 30.2, "mean_A": 2.91}}}, "atoms_at_the_interface": {"lower IrSi": {"Ir": {"atoms": 8, "mean_bader_charge_e": -1.87, "mean_hirshfeld_moment_muB": 0.0}, "Si": {"atoms": 4, "mean_bader_charge_e": 0.86, "mean_hirshfeld_moment_muB": 0.0}}, "TaN": {"Ta": {"atoms": 12, "mean_bader_charge_e": 1.46, "mean_hirshfeld_moment_muB": 0.0}}}}, "TaN | upper IrSi": {"spacing_of_the_two_first_layers_A": 2.03, "their_ranges_of_heights_A": [0.54, 0.38], "pairs_of_the_two_materials": {"N-Si": {"shortest_A": 3.46}, "N-Ir": {"shortest_A": 3.33}, "Ta-Si": {"shortest_A": 2.71, "within_3.07_A": {"per_nm2": 17.0, "mean_A": 2.9}}, "Ta-Ir": {"shortest_A": 2.6, "within_3.43_A": {"per_nm2": 30.2, "mean_A": 2.91}}}, "atoms_at_the_interface": {"TaN": {"Ta": {"atoms": 12, "mean_bader_charge_e": 1.46, "mean_hirshfeld_moment_muB": 0.0}}, "upper IrSi": {"Ir": {"atoms": 8, "mean_bader_charge_e": -1.87, "mean_hirshfeld_moment_muB": 0.0}, "Si": {"atoms": 4, "mean_bader_charge_e": 0.86, "mean_hirshfeld_moment_muB": 0.0}}}}, "the leads' deeper relaxed planes": {"lower IrSi": {"Si": {"atoms": 16, "mean_bader_charge_e": 1.32, "mean_hirshfeld_moment_muB": 0.0}, "Ir": {"atoms": 16, "mean_bader_charge_e": -1.32, "mean_hirshfeld_moment_muB": -0.02}}, "upper IrSi": {"Si": {"atoms": 16, "mean_bader_charge_e": 1.32, "mean_hirshfeld_moment_muB": 0.0}, "Ir": {"atoms": 16, "mean_bader_charge_e": -1.32, "mean_hirshfeld_moment_muB": 0.02}}}, "net_bader_charge_e_per_nm2": {"lower IrSi": -7.0, "TaN": 14.0, "upper IrSi": -7.0}}, "notes": ["These values are for the TaN's ideal Ta face. The lowest form that we found with N moved out from beneath such a face (1 N at the upper face, where each plane has 12 sites) is 0.10 J/m² lower in r²SCAN (1.8% of that interface's work). Its resistance in fΩ m² is 20.2 in r²SCAN, 16.1 in PBEsol and 22.8 in LAK. Parting that form where it has such N takes 5.40 J/m² in r²SCAN, counted to bare TaN that keeps the moved N, and not to the ideal bare face, which mostly lies higher. The whole film has also sheared in that form, by about half a Ta–Ta spacing, so its energy and resistance can't be put down to the moved N.", "The TaN is buckled or distorted, with its atoms 0.5 Å from its crystal's sites on average, and up to 0.8 Å."], "structure": {"about": "The relaxed slab. Its first 48 atoms and its next 48 are perfect crystal, which the lower and the upper lead continue.", "cell_A": [[6.4104, 0.0, 0.0], [0.0, 16.5416, 0.0], [0.0, 0.0, 47.0]], "atoms_A": [["Si", 0.0, 15.268, 11.446], ["Si", 0.0, 6.998, 11.446], ["Si", 3.205, 15.268, 11.446], ["Si", 3.205, 6.998, 11.446], ["Si", 0.0, 11.714, 10.936], ["Si", 0.0, 3.443, 10.936], ["Si", 3.205, 11.714, 10.936], ["Si", 3.205, 3.443, 10.936], ["Ir", 1.603, 13.469, 10.714], ["Ir", 1.603, 5.198, 10.714], ["Ir", 4.808, 13.469, 10.714], ["Ir", 4.808, 5.198, 10.714], ["Ir", 0.0, 9.313, 10.703], ["Ir", 0.0, 1.042, 10.703], ["Ir", 3.205, 9.313, 10.703], ["Ir", 3.205, 1.042, 10.703], ["Ir", 1.603, 11.242, 8.992], ["Ir", 1.603, 2.971, 8.992], ["Ir", 4.808, 11.242, 8.992], ["Ir", 4.808, 2.971, 8.992], ["Ir", 0.0, 7.086, 8.981], ["Ir", 0.0, 15.357, 8.981], ["Ir", 3.205, 7.086, 8.981], ["Ir", 3.205, 15.357, 8.981], ["Si", 1.603, 8.841, 8.759], ["Si", 1.603, 0.571, 8.759], ["Si", 4.808, 8.841, 8.759], ["Si", 4.808, 0.571, 8.759], ["Si", 1.603, 5.287, 8.249], ["Si", 1.603, 13.558, 8.249], ["Si", 4.808, 5.287, 8.249], ["Si", 4.808, 13.558, 8.249], ["Si", 0.0, 11.656, 7.242], ["Si", 0.0, 3.385, 7.242], ["Si", 3.205, 11.656, 7.242], ["Si", 3.205, 3.385, 7.242], ["Si", 0.0, 8.101, 6.732], ["Si", 0.0, 16.372, 6.732], ["Si", 3.205, 8.101, 6.732], ["Si", 3.205, 16.372, 6.732], ["Ir", 1.603, 9.857, 6.511], ["Ir", 1.603, 1.586, 6.511], ["Ir", 4.808, 9.857, 6.511], ["Ir", 4.808, 1.586, 6.511], ["Ir", 0.0, 5.701, 6.5], ["Ir", 0.0, 13.971, 6.5], ["Ir", 3.205, 5.701, 6.5], ["Ir", 3.205, 13.971, 6.5], ["Si", -0.001, 9.935, 34.791], ["Si", -0.001, 1.665, 34.791], ["Si", 3.204, 9.935, 34.791], ["Si", 3.204, 1.665, 34.791], ["Si", -0.001, 13.49, 35.301], ["Si", -0.001, 5.219, 35.301], ["Si", 3.204, 13.49, 35.301], ["Si", 3.204, 5.219, 35.301], ["Ir", 4.806, 11.735, 35.522], ["Ir", 4.806, 3.464, 35.522], ["Ir", 1.601, 11.735, 35.522], ["Ir", 1.601, 3.464, 35.522], ["Ir", -0.001, 15.89, 35.534], ["Ir", -0.001, 7.62, 35.534], ["Ir", 3.204, 15.89, 35.534], ["Ir", 3.204, 7.62, 35.534], ["Ir", 4.806, 13.962, 37.245], ["Ir", 4.806, 5.691, 37.245], ["Ir", 1.601, 13.962, 37.245], ["Ir", 1.601, 5.691, 37.245], ["Ir", -0.001, 1.576, 37.256], ["Ir", -0.001, 9.847, 37.256], ["Ir", 3.204, 1.576, 37.256], ["Ir", 3.204, 9.847, 37.256], ["Si", 4.806, 16.362, 37.478], ["Si", 4.806, 8.092, 37.478], ["Si", 1.601, 16.362, 37.478], ["Si", 1.601, 8.092, 37.478], ["Si", 4.806, 3.375, 37.988], ["Si", 4.806, 11.646, 37.988], ["Si", 1.601, 3.375, 37.988], ["Si", 1.601, 11.646, 37.988], ["Si", -0.001, 13.548, 38.994], ["Si", -0.001, 5.277, 38.994], ["Si", 3.204, 13.548, 38.994], ["Si", 3.204, 5.277, 38.994], ["Si", -0.001, 0.561, 39.504], ["Si", -0.001, 8.832, 39.504], ["Si", 3.204, 0.561, 39.504], ["Si", 3.204, 8.832, 39.504], ["Ir", 4.806, 15.347, 39.726], ["Ir", 4.806, 7.076, 39.726], ["Ir", 1.601, 15.347, 39.726], ["Ir", 1.601, 7.076, 39.726], ["Ir", -0.001, 2.962, 39.737], ["Ir", -0.001, 11.232, 39.737], ["Ir", 3.204, 2.962, 39.737], ["Ir", 3.204, 11.232, 39.737], ["Ir", 1.5, 1.879, 17.424], ["Ir", 1.533, 10.203, 17.467], ["Ir", 4.875, 1.932, 17.467], ["Ir", 4.909, 10.15, 17.424], ["Ir", -0.001, 14.271, 17.399], ["Ir", 0.0, 6.0, 17.398], ["Ir", 3.568, 14.296, 17.426], ["Ir", 2.841, 6.025, 17.425], ["Si", 1.754, 15.974, 17.165], ["Si", 1.437, 7.89, 17.091], ["Si", 4.972, 16.161, 17.091], ["Si", 4.655, 7.703, 17.165], ["Si", 1.737, 12.618, 16.902], ["Si", 1.508, 4.167, 16.676], ["Si", 4.902, 12.438, 16.678], ["Si", 4.673, 4.348, 16.903], ["Si", 6.396, 2.338, 15.592], ["Si", 0.012, 10.609, 15.591], ["Si", 3.224, 2.327, 15.686], ["Si", 3.185, 10.597, 15.687], ["Si", 0.045, 15.329, 15.089], ["Si", 6.366, 7.058, 15.088], ["Si", 3.28, 15.313, 15.119], ["Si", 3.131, 7.042, 15.119], ["Ir", 1.67, 0.512, 14.926], ["Ir", 1.574, 8.846, 14.875], ["Ir", 4.836, 0.575, 14.876], ["Ir", 4.741, 8.783, 14.926], ["Ir", 0.096, 12.921, 14.89], ["Ir", 6.312, 4.65, 14.889], ["Ir", 3.205, 12.914, 14.944], ["Ir", 3.206, 4.643, 14.944], ["Ir", 1.633, 14.857, 13.182], ["Ir", 1.614, 6.572, 13.193], ["Ir", 4.797, 14.843, 13.193], ["Ir", 4.777, 6.586, 13.182], ["Ir", -0.003, 10.694, 13.17], ["Ir", 0.0, 2.423, 13.171], ["Ir", 3.207, 10.712, 13.189], ["Ir", 3.203, 2.441, 13.189], ["Si", 1.616, 12.455, 12.971], ["Si", 1.592, 4.179, 12.981], ["Si", 4.817, 12.45, 12.98], ["Si", 4.793, 4.184, 12.97], ["Si", 1.604, 8.9, 12.429], ["Si", 1.609, 0.63, 12.453], ["Si", 4.801, 8.901, 12.453], ["Si", 4.806, 0.629, 12.429], ["Ta", 0.199, 11.592, 19.209], ["Ta", 3.38, 11.63, 19.145], ["Ta", 1.819, 14.196, 19.381], ["Ta", 5.121, 14.123, 19.688], ["Ta", 3.464, 0.262, 19.354], ["Ta", 0.433, 0.297, 19.369], ["Ta", 6.21, 3.323, 19.209], ["Ta", 3.03, 3.359, 19.144], ["Ta", 1.288, 5.853, 19.687], ["Ta", 4.59, 5.925, 19.382], ["Ta", 2.945, 8.533, 19.353], ["Ta", 5.976, 8.567, 19.369], ["N", 0.609, 13.137, 20.725], ["N", 3.447, 13.199, 20.571], ["N", 1.964, 15.818, 20.728], ["N", 5.145, 16.129, 20.552], ["N", 3.812, 2.157, 20.627], ["N", 0.37, 2.032, 20.735], ["N", 5.801, 4.866, 20.724], ["N", 2.962, 4.929, 20.57], ["N", 1.264, 7.859, 20.552], ["N", 4.446, 7.547, 20.727], ["N", 2.596, 10.428, 20.628], ["N", 6.039, 10.302, 20.736], ["Ta", 2.466, 12.131, 22.068], ["Ta", 5.401, 12.282, 21.777], ["Ta", 3.632, 14.985, 21.882], ["Ta", 0.224, 15.003, 21.813], ["Ta", 5.132, 1.238, 21.993], ["Ta", 2.096, 1.193, 21.634], ["Ta", 1.008, 4.01, 21.778], ["Ta", 3.942, 3.86, 22.068], ["Ta", 2.777, 6.716, 21.881], ["Ta", 6.187, 6.732, 21.813], ["Ta", 4.312, 9.464, 21.633], ["Ta", 1.276, 9.509, 21.993], ["N", 2.102, 14.125, 23.083], ["N", 5.787, 13.767, 23.326], ["N", 3.39, 0.195, 23.118], ["N", 0.465, 0.194, 23.118], ["N", 5.787, 3.165, 22.911], ["N", 2.101, 2.806, 23.155], ["N", 0.623, 5.496, 23.326], ["N", 4.307, 5.855, 23.082], ["N", 3.019, 8.466, 23.118], ["N", 5.944, 8.465, 23.118], ["N", 4.308, 11.076, 23.154], ["N", 0.621, 11.435, 22.911], ["Ta", 3.942, 13.071, 24.168], ["Ta", 1.008, 12.92, 24.459], ["Ta", 5.133, 15.694, 24.244], ["Ta", 2.097, 15.738, 24.604], ["Ta", 0.223, 1.928, 24.423], ["Ta", 3.632, 1.945, 24.355], ["Ta", 2.469, 4.8, 24.168], ["Ta", 5.402, 4.65, 24.458], ["Ta", 4.313, 7.467, 24.603], ["Ta", 1.277, 7.424, 24.244], ["Ta", 6.185, 10.199, 24.423], ["Ta", 2.777, 10.217, 24.353], ["N", 3.815, 14.772, 25.61], ["N", 0.37, 14.9, 25.501], ["N", 5.145, 0.802, 25.686], ["N", 1.963, 1.113, 25.509], ["N", 0.607, 3.794, 25.513], ["N", 3.446, 3.731, 25.666], ["N", 2.595, 6.502, 25.61], ["N", 6.039, 6.628, 25.501], ["N", 4.445, 9.384, 25.509], ["N", 1.264, 9.073, 25.686], ["N", 5.801, 12.065, 25.512], ["N", 2.963, 12.002, 25.666], ["Ta", 6.209, 13.61, 27.027], ["Ta", 3.029, 13.572, 27.091], ["Ta", 0.433, 0.093, 26.868], ["Ta", 3.464, 0.126, 26.883], ["Ta", 1.819, 2.735, 26.855], ["Ta", 5.121, 2.808, 26.55], ["Ta", 3.38, 5.301, 27.092], ["Ta", 0.199, 5.338, 27.028], ["Ta", 5.976, 8.362, 26.868], ["Ta", 2.946, 8.397, 26.883], ["Ta", 1.287, 11.079, 26.549], ["Ta", 4.59, 11.006, 26.855], ["Ir", 1.535, 6.728, 28.77], ["Ir", 1.499, 15.052, 28.813], ["Ir", 4.909, 6.781, 28.813], ["Ir", 4.876, 14.999, 28.77], ["Ir", 2.84, 10.906, 28.811], ["Ir", 3.569, 2.635, 28.812], ["Ir", 0.0, 10.93, 28.838], ["Ir", -0.002, 2.66, 28.839], ["Si", 1.437, 9.041, 29.146], ["Si", 1.754, 0.958, 29.072], ["Si", 4.655, 9.228, 29.072], ["Si", 4.972, 0.77, 29.146], ["Si", 1.507, 12.764, 29.559], ["Si", 1.737, 4.313, 29.334], ["Si", 4.672, 12.584, 29.334], ["Si", 4.901, 4.493, 29.561], ["Si", 3.185, 6.334, 30.551], ["Si", 3.224, 14.605, 30.55], ["Si", 0.013, 6.323, 30.645], ["Si", 6.396, 14.594, 30.646], ["Si", 3.129, 9.89, 31.118], ["Si", 3.278, 1.618, 31.118], ["Si", 6.365, 9.873, 31.148], ["Si", 0.043, 1.603, 31.149], ["Ir", 1.573, 8.086, 31.361], ["Ir", 1.668, 16.42, 31.311], ["Ir", 4.739, 8.149, 31.311], ["Ir", 4.835, 16.357, 31.362], ["Ir", 3.204, 12.289, 31.293], ["Ir", 3.203, 4.018, 31.293], ["Ir", 6.312, 12.281, 31.347], ["Ir", 0.098, 4.011, 31.348], ["Ir", 1.612, 10.36, 33.044], ["Ir", 1.632, 2.075, 33.055], ["Ir", 4.776, 10.346, 33.055], ["Ir", 4.794, 2.09, 33.044], ["Ir", 3.202, 14.491, 33.048], ["Ir", 3.206, 6.221, 33.048], ["Ir", 0.001, 14.509, 33.066], ["Ir", -0.002, 6.239, 33.066], ["Si", 1.592, 12.753, 33.256], ["Si", 1.616, 4.477, 33.267], ["Si", 4.793, 12.748, 33.266], ["Si", 4.817, 4.482, 33.256], ["Si", 1.608, 16.302, 33.784], ["Si", 1.603, 8.033, 33.808], ["Si", 4.805, 16.303, 33.808], ["Si", 4.8, 8.031, 33.784]]}, "forms_with_N_moved_into_an_interface": {"method": "A separate search moved N from the plane just beneath either Ta face into the interface, and left vacancies. An N counts as moved if it ends beyond the outer Ta plane's mean height. In 540 relaxations, the learned potentials PET-MAD-XS and PET-MAD varied how many moved, their places and the crystals' translation. r²SCAN relaxed their lowest form for 2 counts of moved N. The share between the two faces is the potentials' choice, and an energy covers both. N wasn't taken from deeper planes or dissolved in a neighbour, so a lower form may well exist, and no barrier was calculated. The single points, transmissions and partings are made as for the given form, and the last two only where this one is lower.", "r²SCAN_energy_over_the_lowest_ideal_form_on_the_relaxations'_k_points_J_m2": {"0 N at the lower face and 1 at the upper": -0.1, "1 N at the lower face and 1 at the upper": -0.01}, "the_lowest": {"form": "At TaN | upper IrSi, 1 N, for a plane's 12, lies 1.2 Å beyond the mean height of the TaN's outer Ta plane, and 1.8 Å from the nearest atom (Si) of the other material. The whole film has also sheared in that form, by about half a Ta–Ta spacing, so its energy and resistance can't be put down to the moved N.", "single_point_energy_over_the_given_form_J_m2": {"r²SCAN": -0.1, "PBEsol": -0.02, "RPBE": -0.05}, "specific_resistance_fOhm_m2": {"r²SCAN": 20.2, "PBEsol": 16.1, "LAK": 22.8}, "work_of_adhesion_with_the_moved_N_left_on_the_TaN_J_m2": {"TaN | upper IrSi": {"r²SCAN": 5.4, "PBEsol": 5.6, "RPBE": 4.6}}, "notes": ["Its work is counted to a bare face that keeps that N, whereas the given form's is counted to the ideal one. So it can be the smaller though this stack is lower, and a cut that takes the N from the TaN wasn't tried.", "The TaN's distortion and the other material's face can change too, so the changes in energy and resistance needn't be the moved N's alone.", "In r²SCAN, PBEsol and LAK: a crystal's potential in the slab strays from its bulk's by over 0.15 eV somewhere, so the slab may be too short."], "structure": {"about": "The relaxed slab. Its first 48 atoms and its next 48 are perfect crystal, which the lower and the upper lead continue.", "cell_A": [[6.4104, 0.0, 0.0], [0.0, 16.5416, 0.0], [0.0, 0.0, 47.0]], "atoms_A": [["Si", 0.0, 15.268, 11.446], ["Si", 0.0, 6.998, 11.446], ["Si", 3.205, 15.268, 11.446], ["Si", 3.205, 6.998, 11.446], ["Si", 0.0, 11.714, 10.936], ["Si", 0.0, 3.443, 10.936], ["Si", 3.205, 11.714, 10.936], ["Si", 3.205, 3.443, 10.936], ["Ir", 1.603, 13.469, 10.714], ["Ir", 1.603, 5.198, 10.714], ["Ir", 4.808, 13.469, 10.714], ["Ir", 4.808, 5.198, 10.714], ["Ir", 0.0, 9.313, 10.703], ["Ir", 0.0, 1.042, 10.703], ["Ir", 3.205, 9.313, 10.703], ["Ir", 3.205, 1.042, 10.703], ["Ir", 1.603, 11.242, 8.992], ["Ir", 1.603, 2.971, 8.992], ["Ir", 4.808, 11.242, 8.992], ["Ir", 4.808, 2.971, 8.992], ["Ir", 0.0, 7.086, 8.981], ["Ir", 0.0, 15.357, 8.981], ["Ir", 3.205, 7.086, 8.981], ["Ir", 3.205, 15.357, 8.981], ["Si", 1.603, 8.841, 8.759], ["Si", 1.603, 0.571, 8.759], ["Si", 4.808, 8.841, 8.759], ["Si", 4.808, 0.571, 8.759], ["Si", 1.603, 5.287, 8.249], ["Si", 1.603, 13.558, 8.249], ["Si", 4.808, 5.287, 8.249], ["Si", 4.808, 13.558, 8.249], ["Si", 0.0, 11.656, 7.242], ["Si", 0.0, 3.385, 7.242], ["Si", 3.205, 11.656, 7.242], ["Si", 3.205, 3.385, 7.242], ["Si", 0.0, 8.101, 6.732], ["Si", 0.0, 16.372, 6.732], ["Si", 3.205, 8.101, 6.732], ["Si", 3.205, 16.372, 6.732], ["Ir", 1.603, 9.857, 6.511], ["Ir", 1.603, 1.586, 6.511], ["Ir", 4.808, 9.857, 6.511], ["Ir", 4.808, 1.586, 6.511], ["Ir", 0.0, 5.701, 6.5], ["Ir", 0.0, 13.971, 6.5], ["Ir", 3.205, 5.701, 6.5], ["Ir", 3.205, 13.971, 6.5], ["Si", 3.205, 9.619, 34.928], ["Si", 3.205, 1.348, 34.928], ["Si", -0.001, 9.619, 34.928], ["Si", -0.001, 1.348, 34.928], ["Si", 3.205, 13.174, 35.438], ["Si", 3.205, 4.903, 35.438], ["Si", -0.001, 13.174, 35.438], ["Si", -0.001, 4.903, 35.438], ["Ir", 1.602, 11.418, 35.659], ["Ir", 1.602, 3.148, 35.659], ["Ir", 4.807, 11.418, 35.659], ["Ir", 4.807, 3.148, 35.659], ["Ir", 3.205, 15.574, 35.67], ["Ir", 3.205, 7.303, 35.67], ["Ir", -0.001, 15.574, 35.67], ["Ir", -0.001, 7.303, 35.67], ["Ir", 1.602, 13.646, 37.382], ["Ir", 1.602, 5.375, 37.382], ["Ir", 4.807, 13.646, 37.382], ["Ir", 4.807, 5.375, 37.382], ["Ir", 3.205, 1.26, 37.393], ["Ir", 3.205, 9.531, 37.393], ["Ir", -0.001, 1.26, 37.393], ["Ir", -0.001, 9.531, 37.393], ["Si", 1.602, 16.046, 37.614], ["Si", 1.602, 7.775, 37.614], ["Si", 4.807, 16.046, 37.614], ["Si", 4.807, 7.775, 37.614], ["Si", 1.602, 3.059, 38.124], ["Si", 1.602, 11.33, 38.124], ["Si", 4.807, 3.059, 38.124], ["Si", 4.807, 11.33, 38.124], ["Si", 3.205, 13.232, 39.131], ["Si", 3.205, 4.961, 39.131], ["Si", -0.001, 13.232, 39.131], ["Si", -0.001, 4.961, 39.131], ["Si", 3.205, 0.245, 39.641], ["Si", 3.205, 8.516, 39.641], ["Si", -0.001, 0.245, 39.641], ["Si", -0.001, 8.516, 39.641], ["Ir", 1.602, 15.031, 39.862], ["Ir", 1.602, 6.76, 39.862], ["Ir", 4.807, 15.031, 39.862], ["Ir", 4.807, 6.76, 39.862], ["Ir", 3.205, 2.645, 39.873], ["Ir", 3.205, 10.916, 39.873], ["Ir", -0.001, 2.645, 39.873], ["Ir", -0.001, 10.916, 39.873], ["Ir", 1.58, 1.966, 17.518], ["Ir", 1.606, 10.134, 17.538], ["Ir", 4.832, 1.867, 17.514], ["Ir", 4.804, 10.238, 17.533], ["Ir", 0.176, 14.287, 17.355], ["Ir", 6.235, 6.017, 17.338], ["Ir", 3.028, 14.279, 17.344], ["Ir", 3.38, 6.014, 17.339], ["Si", 1.6, 16.174, 17.083], ["Si", 1.604, 7.706, 17.132], ["Si", 4.806, 15.971, 17.121], ["Si", 4.806, 7.907, 17.09], ["Si", 1.602, 12.415, 16.738], ["Si", 1.601, 4.376, 16.852], ["Si", 4.806, 12.642, 16.863], ["Si", 4.81, 4.149, 16.725], ["Si", -0.002, 2.33, 15.635], ["Si", 0.002, 10.59, 15.655], ["Si", 3.205, 2.32, 15.655], ["Si", 3.202, 10.596, 15.651], ["Si", 0.02, 15.321, 15.081], ["Si", 6.392, 7.06, 15.079], ["Si", 3.185, 15.322, 15.08], ["Si", 3.224, 7.052, 15.082], ["Ir", 1.601, 0.602, 14.886], ["Ir", 1.607, 8.804, 14.93], ["Ir", 4.807, 0.526, 14.925], ["Ir", 4.803, 8.878, 14.89], ["Ir", 6.395, 12.892, 14.916], ["Ir", 0.015, 4.63, 14.897], ["Ir", 3.22, 12.892, 14.906], ["Ir", 3.19, 4.621, 14.906], ["Ir", 1.601, 14.852, 13.194], ["Ir", 1.606, 6.583, 13.189], ["Ir", 4.809, 14.85, 13.189], ["Ir", 4.804, 6.586, 13.194], ["Ir", 0.013, 10.699, 13.179], ["Ir", 6.398, 2.427, 13.173], ["Ir", 3.191, 10.698, 13.176], ["Ir", 3.219, 2.425, 13.176], ["Si", 1.602, 12.455, 12.969], ["Si", 1.604, 4.175, 12.978], ["Si", 4.807, 12.444, 12.98], ["Si", 4.806, 4.185, 12.968], ["Si", 1.603, 8.899, 12.449], ["Si", 1.603, 0.638, 12.429], ["Si", 4.808, 8.911, 12.431], ["Si", 4.807, 0.626, 12.448], ["Ta", 3.262, 11.698, 19.192], ["Ta", 6.353, 11.698, 19.193], ["Ta", 4.813, 14.294, 19.365], ["Ta", 1.612, 14.289, 19.567], ["Ta", 6.366, 0.193, 19.255], ["Ta", 3.239, 0.173, 19.222], ["Ta", 3.142, 3.422, 19.168], ["Ta", 0.058, 3.459, 19.159], ["Ta", 4.807, 6.043, 19.549], ["Ta", 1.604, 6.042, 19.364], ["Ta", 0.026, 8.448, 19.252], ["Ta", 3.18, 8.45, 19.261], ["N", 3.239, 13.319, 20.635], ["N", 6.372, 13.326, 20.635], ["N", 4.776, 16.134, 20.67], ["N", 1.626, 16.326, 20.585], ["N", 6.353, 2.392, 21.027], ["N", 3.228, 2.375, 21.055], ["N", 3.167, 5.042, 20.602], ["N", 0.037, 5.049, 20.61], ["N", 4.812, 8.066, 20.637], ["N", 1.598, 7.857, 20.729], ["N", 0.01, 10.651, 21.1], ["N", 3.195, 10.645, 21.098], ["Ta", 4.805, 12.197, 21.648], ["Ta", 1.6, 12.17, 21.65], ["Ta", 0.058, 15.157, 21.726], ["Ta", 3.109, 15.151, 21.742], ["Ta", 1.468, 1.15, 22.22], ["Ta", 4.903, 1.161, 22.142], ["Ta", 4.792, 3.917, 21.616], ["Ta", 1.61, 3.925, 21.627], ["Ta", 6.308, 6.838, 21.737], ["Ta", 3.304, 6.844, 21.735], ["Ta", 1.591, 9.421, 22.299], ["Ta", 4.819, 9.45, 22.29], ["N", 4.794, 14.004, 22.99], ["N", 1.597, 13.945, 22.986], ["N", 6.187, 16.469, 23.336], ["N", 3.271, 0.147, 23.189], ["N", 1.602, 3.004, 23.554], ["N", 4.816, 3.007, 23.538], ["N", 4.802, 5.717, 23.041], ["N", 1.605, 5.735, 22.962], ["N", 6.356, 8.247, 23.263], ["N", 3.256, 8.267, 23.253], ["N", 1.61, 11.282, 23.597], ["N", 4.805, 11.292, 23.562], ["Ta", 0.013, 12.843, 24.081], ["Ta", 3.189, 12.856, 24.077], ["Ta", 1.582, 15.803, 24.309], ["Ta", 4.865, 15.251, 24.748], ["Ta", 3.246, 1.741, 24.649], ["Ta", 6.37, 1.737, 24.542], ["Ta", 0.017, 4.582, 24.077], ["Ta", 3.184, 4.574, 24.065], ["Ta", 1.602, 7.473, 24.456], ["Ta", 4.806, 7.47, 24.666], ["Ta", 3.292, 9.986, 24.648], ["Ta", 6.326, 9.982, 24.649], ["N", 0.225, 14.687, 25.5], ["N", 3.03, 14.731, 25.445], ["N", 1.565, 0.751, 25.783], ["N", 4.8, 12.879, 28.206], ["N", 3.312, 3.47, 25.848], ["N", 6.313, 3.44, 25.833], ["N", 0.015, 6.336, 25.531], ["N", 3.186, 6.341, 25.528], ["N", 4.837, 0.628, 25.683], ["N", 1.6, 9.008, 25.89], ["N", 3.306, 11.726, 25.875], ["N", 6.312, 11.722, 25.883], ["Ta", 3.162, 13.415, 27.063], ["Ta", 0.059, 13.4, 27.104], ["Ta", 3.221, 0.005, 27.046], ["Ta", 6.398, 0.003, 27.1], ["Ta", 4.803, 2.436, 27.017], ["Ta", 1.606, 2.63, 26.791], ["Ta", 0.015, 5.044, 27.172], ["Ta", 3.185, 5.066, 27.173], ["Ta", 3.307, 8.138, 26.999], ["Ta", 6.306, 8.132, 26.998], ["Ta", 4.808, 10.633, 26.997], ["Ta", 1.606, 10.873, 26.833], ["Ir", 4.809, 6.462, 28.896], ["Ir", 4.783, 14.981, 28.743], ["Ir", 1.596, 6.386, 28.877], ["Ir", 1.632, 14.729, 28.825], ["Ir", 0.212, 10.472, 29.028], ["Ir", 0.189, 2.361, 29.025], ["Ir", 2.994, 10.464, 29.031], ["Ir", 3.015, 2.368, 29.019], ["Si", 4.81, 8.86, 29.224], ["Si", 4.801, 0.741, 29.25], ["Si", 1.599, 8.635, 29.309], ["Si", 1.609, 0.496, 29.298], ["Si", 4.805, 11.907, 29.694], ["Si", 4.81, 4.029, 29.441], ["Si", 1.61, 12.42, 29.499], ["Si", 1.598, 4.174, 29.747], ["Si", 6.374, 6.007, 30.744], ["Si", 6.396, 14.332, 30.699], ["Si", 3.236, 6.014, 30.74], ["Si", 3.226, 14.319, 30.714], ["Si", 0.034, 9.542, 31.306], ["Si", 0.017, 1.302, 31.291], ["Si", 3.169, 9.531, 31.309], ["Si", 3.189, 1.31, 31.291], ["Ir", 4.812, 7.813, 31.477], ["Ir", 4.804, 16.08, 31.438], ["Ir", 1.595, 7.705, 31.519], ["Ir", 1.61, 16.028, 31.478], ["Ir", 0.069, 12.023, 31.396], ["Ir", 6.332, 3.715, 31.486], ["Ir", 3.138, 12.013, 31.403], ["Ir", 3.28, 3.72, 31.483], ["Ir", 4.809, 10.057, 33.17], ["Ir", 4.807, 1.744, 33.19], ["Ir", 1.601, 10.044, 33.176], ["Ir", 1.603, 1.774, 33.175], ["Ir", 0.004, 14.184, 33.184], ["Ir", 6.381, 5.912, 33.214], ["Ir", 3.203, 14.181, 33.187], ["Ir", 3.235, 5.915, 33.212], ["Si", 4.81, 12.445, 33.371], ["Si", 4.807, 4.146, 33.423], ["Si", 1.602, 12.445, 33.423], ["Si", 1.603, 4.181, 33.387], ["Si", 4.808, 15.977, 33.922], ["Si", 4.807, 7.725, 33.938], ["Si", 1.602, 15.986, 33.94], ["Si", 1.602, 7.701, 33.951]]}}}, "run_times": ["r²SCAN relaxation of a bulk crystal, in our DFT code, 2 runs (2 to 8 atoms): 7 to 45 s each on 8 vCPUs (AMD EPYC).", "r²SCAN relaxation of the bulk crystals on their common plane lattice, in our DFT code (8 atoms): 288 s on 16 vCPUs (Intel Xeon).", "search for the stack's forms with the learned potentials PET-MAD-XS and PET-MAD, 4 runs (276 atoms): 2,069 to 4,219 s each on 16 vCPUs (AMD EPYC, Intel Xeon).", "r²SCAN relaxation of the stack, in our DFT code, 5 runs (276 atoms): 103 to 163 s each on one H100.", "r²SCAN single point, in our DFT code, 6 runs (96 to 276 atoms): 246 to 1,379 s each on one H100.", "r²SCAN relaxation of one of the parted halves, in our DFT code (180 atoms): 683 s on 32 vCPUs (AMD EPYC).", "PBEsol relaxation of a bulk crystal, in our DFT code (8 atoms): 86 s on 16 vCPUs (Intel Xeon).", "PBEsol single point, in our DFT code, 6 runs (96 to 276 atoms): 101 to 544 s each on one H100.", "RPBE relaxation of a bulk crystal, in our DFT code (8 atoms): 26 s on 16 vCPUs (AMD EPYC).", "RPBE single point, in our DFT code, 6 runs (96 to 276 atoms): 103 to 647 s each on one H100.", "r²SCAN relaxation of one of the parted halves, in our DFT code (96 atoms): 205 s on 16 vCPUs (AMD EPYC).", "r²SCAN single point, in our DFT code, in which at least one calculation stopped for want of memory, 2 runs: 522 to 3,202 s each on 16 vCPUs (AMD EPYC, Intel Xeon).", "PBEsol single point, in our DFT code, in which at least one calculation stopped for want of memory, 2 runs: 198 to 251 s each on 16 vCPUs (AMD EPYC, Intel Xeon).", "RPBE single point, in our DFT code, in which at least one calculation stopped for want of memory, 2 runs: 257 to 582 s each on 16 vCPUs (AMD EPYC, Intel Xeon).", "r²SCAN transmission in our DFT code, 3 runs (420 atoms): 384 to 4,119 s each on one H100.", "PBEsol transmission in our DFT code, 4 runs (420 atoms): 276 to 2,063 s each on one H100.", "LAK transmission in our DFT code, 2 runs (420 atoms): 386 to 446 s each on one H100.", "transmission in our DFT code, with no result as it ran out of memory, 2 runs: 43 to 51 s each on one H100.", "PBEsol+SOC transmission in our DFT code, in which at least one calculation stopped for want of memory, 2 runs: 3 to 5 s each on 32 vCPUs (AMD EPYC, Intel Xeon).", "search for forms with N moved into an interface with the learned potentials PET-MAD-XS and PET-MAD (276 atoms): 2,689 s on 16 vCPUs (Intel Xeon).", "r²SCAN relaxation of one of the parted halves, in our DFT code, 2 runs (96 to 180 atoms): 16 to 65 s each on one H100."]}